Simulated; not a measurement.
{"material": "amorphous SiO₂/largely crystalline HfO₂ with an oxide layer of 75% Tl and 25% Lu", "family": "dipole layers between amorphous silica and largely crystalline hafnia", "design": {"dopant": "Tl", "codopant": "Lu", "share": 25}, "added_cations_1e14_per_cm2": {"Lu": 1.81, "Tl": 5.44}, "method": "Learned potentials made this structure. NEP89 quenched the two films, and PET-MAD relaxed them, and then, with every mass set to 25 u, melted the middle of the stack at 5000 K, held it at 3200 K for 4.5 ps, cooled it to 1400 K in 9 ps and then to 100 K, and relaxed it. r²SCAN at 500 eV (PAW, Γ point, dipole correction) then relaxed it for up to 12 steps, towards 0.12 eV/Å. Atoms tagged 0 stayed where the potentials put them, and those tagged 2 moved as one body. The undoped stacks' and crystalline oxides' values were calculated beforehand in the DFT code, with the same PAW files. A threshold shift is the vacuum step of a blank, which is the same stack with a layer of HfO₂, less this stack's.", "check_against_measurements": "This method missed its check: for six elements, differences between mean shifts were 0.32 V off, where 0.25 was allowed and predicting no change gives 0.44. That supports a large change's direction, and not its size. The other quantities are unchecked. No measured shift was compared for Lu. No measured shift was compared for Tl.", "limits": "There is no silicon channel, gate metal or fixed charge, and the layer was put at the interface by hand. The potentials have no explicit long-range electrostatics. PET-MAD's energies favour large dipoles more than r²SCAN's do, so it probably exaggerates differences between layers. The slab's free faces can set its gap. The melt's height is fixed by an assumed volume for each oxide, which the added thickness mostly repeats.", "note": "This is one small glass. Its step scatters from glass to glass by 0.6 to 1.2 V, depending on the layer, so only the mean of many is a prediction. A state's shares are as the DFT code divides it among the atoms, and another division would give other shares.", "zero_of_the_shifts": "The blank only adds HfO₂ to HfO₂, which should shift nothing, yet its vacuum step lies 0.26 ± 0.05 V from that of the stack with no layer, for an unknown cause. So the zero of these shifts is unsure by about that much, and those from the blank were mostly more negative than the measured ones.", "threshold_shift_of_all_cells_V": {"mean": -0.872, "standard_error": 0.071, "cells": 125, "mean_from_the_stack_with_no_layer": -0.607}, "r2SCAN": {"vacuum_step_hafnia_less_silica_eV": -0.216, "slab_gap_eV": 3.439, "highest_filled_state_shares": {"O": 0.59, "Si": 0.01, "Hf": 0.02, "Lu": 0.02, "Tl": 0.36}, "lowest_empty_state_shares": {"O": 0.37, "Si": 0.01, "Hf": 0.04, "Lu": 0.09, "Tl": 0.5}, "threshold_shift_V": -1.328, "largest_force_left_eV_per_angstrom": 0.16, "dopants": {"Lu": {"effective_coordination_number": 4.45, "oxygen_bond_angstrom": 2.109, "share_of_its_oxygens_on_Si": 0.44, "share_of_its_oxygens_on_Hf": 0.67}, "Tl": {"effective_coordination_number": 3.3, "oxygen_bond_angstrom": 2.593, "share_of_its_oxygens_on_Si": 0.47, "share_of_its_oxygens_on_Hf": 0.53}}, "Si_O_Si_bridges": 45, "oxygens_on_one_Si": 6, "O_O_bonds": 0}, "structure_from_the_learned_potentials": {"cell_angstrom": [10.5, 10.5, 29.0], "elements": "O Si Si Si O O O Si O O O O O O O Si O O Si Si O O Si O O Si O O Si O Si O Si O Si O O O Si O O O O O Si Si O O O Si O O O O Si O O Si O O O O O Si O Si O Si Si Si O O O O O Hf O Hf O O Hf Hf Hf Hf Hf O O O Hf O O O O Hf O Hf O O O O O O O O O O O O O Hf O Hf Hf O Hf Hf O O O O Hf Hf O O O Hf O O Hf O Hf Hf Hf O O O Hf O O O O Hf O O O O O Lu O Tl Tl Tl Tl Tl O Tl O Lu", "tags": "11101010011010101100010010001110100001111110111101101010100001010011101011112111111121212122222122121222122212212221111121112221112222112212212111111111111111", "positions_angstrom": [[0.576, 7.39, 12.985], [6.212, 9.657, 10.379], [1.956, 6.546, 13.211], [6.634, 8.382, 7.432], [5.579, 1.789, 12.994], [3.826, 2.789, 8.747], [7.462, 9.712, 11.409], [9.465, 2.589, 8.2], [0.504, 2.255, 7.736], [8.461, 6.684, 12.953], [1.612, 7.248, 10.113], [0.215, 10.23, 7.693], [4.954, 8.817, 11.066], [9.564, 5.928, 6.012], [5.692, 0.719, 10.408], [0.152, 10.073, 6.058], [0.354, 3.0, 11.695], [6.353, 3.217, 10.893], [8.408, 1.641, 5.763], [4.251, 2.934, 7.207], [5.741, 6.997, 7.434], [3.3, 7.186, 12.521], [5.97, 5.375, 7.355], [7.142, 5.053, 6.291], [6.692, 5.871, 11.211], [5.689, 0.572, 6.025], [8.088, 7.968, 6.888], [10.138, 7.206, 8.323], [10.304, 1.722, 10.836], [1.662, 5.086, 12.458], [6.024, 4.711, 10.347], [8.391, 1.663, 7.398], [3.473, 3.575, 10.096], [6.766, 9.087, 8.874], [2.854, 0.858, 6.07], [1.548, 0.157, 5.398], [4.211, 0.313, 5.355], [1.006, 0.964, 9.956], [0.088, 6.954, 9.872], [6.495, 5.178, 13.82], [4.395, 4.878, 10.348], [9.231, 9.119, 13.2], [1.952, 4.02, 10.025], [4.683, 4.481, 6.908], [9.598, 7.719, 12.447], [4.508, 8.287, 12.629], [5.934, 7.605, 13.073], [9.25, 2.299, 9.76], [3.076, 2.492, 6.146], [6.43, 1.553, 14.419], [10.288, 5.399, 10.453], [6.43, 4.784, 8.79], [9.597, 7.855, 10.833], [9.149, 4.119, 7.803], [6.876, 6.291, 12.787], [2.651, 0.53, 7.681], [2.063, 6.327, 14.796], [9.586, 7.378, 6.789], [9.504, 0.503, 5.364], [8.792, 3.213, 5.364], [6.974, 1.133, 5.174], [3.844, 2.475, 11.259], [6.045, 9.573, 6.519], [5.428, 1.984, 11.408], [5.433, 1.809, 7.061], [8.686, 4.574, 6.309], [9.529, 0.811, 11.9], [8.394, 10.35, 12.573], [0.897, 4.475, 11.168], [1.196, 0.878, 8.315], [7.604, 0.52, 13.809], [10.424, 8.464, 5.892], [8.543, 2.528, 20.16], [6.799, 5.165, 18.093], [10.077, 10.488, 17.992], [8.545, 6.423, 18.338], [10.261, 1.188, 22.011], [3.228, 3.78, 19.644], [5.032, 7.793, 20.098], [3.302, 2.246, 18.209], [5.138, 1.177, 18.522], [10.296, 3.877, 19.674], [10.281, 9.153, 19.638], [6.804, 9.1, 19.686], [6.761, 4.967, 23.399], [1.47, 2.519, 20.059], [5.012, 8.919, 23.764], [6.79, 2.483, 18.227], [5.012, 7.551, 22.293], [3.066, 5.112, 18.041], [3.257, 3.716, 21.813], [6.761, 6.435, 22.005], [10.264, 3.716, 21.816], [10.26, 4.965, 23.402], [3.259, 1.187, 22.008], [8.497, 1.215, 18.591], [5.008, 3.67, 23.764], [1.514, 8.916, 23.765], [1.523, 5.052, 20.078], [10.26, 6.435, 22.009], [5.018, 2.525, 20.145], [1.513, 3.669, 23.776], [1.51, 0.858, 23.826], [8.511, 0.862, 23.825], [5.073, 10.348, 20.031], [8.507, 6.114, 23.823], [6.768, 3.714, 21.816], [5.012, 0.86, 23.818], [4.954, 5.002, 19.792], [5.012, 2.301, 22.292], [6.768, 8.964, 21.81], [1.392, 1.263, 18.111], [1.51, 7.55, 22.29], [1.51, 6.112, 23.823], [8.512, 7.552, 22.291], [1.534, 6.438, 18.646], [6.873, 10.485, 18.133], [10.205, 2.5, 18.103], [6.768, 7.694, 18.194], [1.51, 7.826, 20.175], [10.261, 10.212, 23.396], [3.397, 9.117, 19.599], [1.652, 10.262, 19.445], [10.409, 5.242, 18.087], [3.263, 6.436, 22.009], [6.763, 10.216, 23.395], [10.263, 8.965, 21.809], [10.348, 7.748, 18.161], [6.753, 3.91, 19.691], [8.556, 7.8, 20.077], [1.51, 2.303, 22.3], [8.513, 2.305, 22.298], [3.26, 10.212, 23.395], [8.516, 3.67, 23.774], [8.446, 6.144, 16.301], [5.154, 6.132, 16.332], [3.26, 4.964, 23.4], [6.765, 1.186, 22.005], [8.558, 10.318, 20.029], [5.013, 6.112, 23.826], [8.514, 8.919, 23.766], [4.989, 6.421, 18.314], [3.26, 8.964, 21.808], [5.351, 0.897, 15.453], [8.552, 5.027, 19.851], [3.999, 10.1, 17.788], [3.212, 7.631, 18.204], [6.825, 4.793, 15.846], [7.111, 2.79, 15.141], [3.503, 4.614, 15.539], [6.88, 8.358, 15.67], [0.149, 9.033, 15.849], [2.456, 2.081, 13.557], [10.342, 4.709, 15.535], [4.055, 9.369, 13.724], [3.211, 8.098, 8.807], [1.88, 0.658, 16.243], [3.695, 10.194, 15.69]]}, "structure_after_r2SCAN": {"cell_angstrom": [10.5, 10.5, 29.0], "elements": "O Si Si Si O O O Si O O O O O O O Si O O Si Si O O Si O O Si O O Si O Si O Si O Si O O O Si O O O O O Si Si O O O Si O O O O Si O O Si O O O O O Si O Si O Si Si Si O O O O O Hf O Hf O O Hf Hf Hf Hf Hf O O O Hf O O O O Hf O Hf O O O O O O O O O O O O O Hf O Hf Hf O Hf Hf O O O O Hf Hf O O O Hf O O Hf O Hf Hf Hf O O O Hf O O O O Hf O O O O O Lu O Tl Tl Tl Tl Tl O Tl O Lu", "tags": "11101010011010101100010010001110100001111110111101101010100001010011101011112111111121212122222122121222122212212221111121112221112222112212212111111111111111", "positions_angstrom": [[0.99, 7.297, 12.954], [6.396, 9.535, 10.412], [2.305, 6.35, 13.191], [6.634, 8.382, 7.432], [5.854, 1.682, 13.079], [3.826, 2.789, 8.747], [7.725, 9.459, 11.333], [9.465, 2.589, 8.2], [0.504, 2.255, 7.736], [8.861, 6.576, 12.757], [1.916, 6.952, 9.73], [0.215, 10.23, 7.693], [5.214, 8.56, 10.997], [9.564, 5.928, 6.012], [5.879, 0.572, 10.565], [0.152, 10.073, 6.058], [0.33, 2.986, 11.711], [6.508, 3.099, 10.883], [8.408, 1.641, 5.763], [4.251, 2.934, 7.207], [5.741, 6.997, 7.434], [3.64, 6.926, 12.444], [5.97, 5.375, 7.355], [7.142, 5.053, 6.291], [6.995, 5.76, 11.063], [5.689, 0.572, 6.025], [8.088, 7.968, 6.888], [10.138, 7.206, 8.323], [10.351, 1.718, 10.82], [1.839, 4.948, 12.464], [6.158, 4.599, 10.357], [8.391, 1.663, 7.398], [3.61, 3.449, 10.19], [6.766, 9.087, 8.874], [2.854, 0.858, 6.07], [1.548, 0.157, 5.398], [4.211, 0.313, 5.355], [1.05, 0.963, 9.945], [0.349, 6.852, 9.744], [7.04, 4.872, 13.548], [4.537, 4.744, 10.497], [9.62, 9.008, 13.108], [2.078, 3.848, 10.121], [4.683, 4.481, 6.908], [10.026, 7.626, 12.366], [4.867, 8.0, 12.53], [6.276, 7.329, 13.009], [9.278, 2.283, 9.756], [3.076, 2.492, 6.146], [6.867, 1.351, 14.369], [10.482, 5.366, 10.434], [6.43, 4.784, 8.79], [10.114, 7.886, 10.782], [9.149, 4.119, 7.803], [7.298, 6.108, 12.625], [2.651, 0.53, 7.681], [2.507, 6.117, 14.763], [9.586, 7.378, 6.789], [9.504, 0.503, 5.364], [8.792, 3.213, 5.364], [6.974, 1.133, 5.174], [4.03, 2.317, 11.301], [6.045, 9.573, 6.519], [5.61, 1.882, 11.494], [5.433, 1.809, 7.061], [8.686, 4.574, 6.309], [9.635, 0.731, 11.839], [8.65, 10.129, 12.482], [1.015, 4.385, 11.194], [1.196, 0.878, 8.315], [7.819, 0.179, 13.729], [10.424, 8.464, 5.892], [9.55, 1.891, 19.852], [7.787, 4.565, 17.753], [11.109, 9.885, 17.759], [9.55, 5.835, 18.065], [11.285, 0.514, 21.683], [4.258, 3.161, 19.335], [6.038, 7.152, 19.781], [4.279, 1.658, 17.921], [6.121, 0.589, 18.112], [11.287, 3.266, 19.374], [11.292, 8.522, 19.352], [7.796, 8.497, 19.375], [7.785, 4.293, 23.072], [2.464, 1.882, 19.75], [6.036, 8.245, 23.436], [7.818, 1.844, 17.91], [6.036, 6.877, 21.966], [4.125, 4.518, 17.756], [4.28, 3.043, 21.486], [7.784, 5.761, 21.677], [11.288, 3.042, 21.489], [11.284, 4.292, 23.075], [4.282, 0.514, 21.681], [9.494, 0.584, 18.293], [6.032, 2.996, 23.437], [2.537, 8.242, 23.438], [2.535, 4.409, 19.743], [11.284, 5.762, 21.682], [6.044, 1.872, 19.791], [2.536, 2.995, 23.449], [2.534, 0.185, 23.498], [9.534, 0.188, 23.497], [6.081, 9.711, 19.624], [9.531, 5.44, 23.496], [7.792, 3.041, 21.489], [6.036, 0.186, 23.49], [5.983, 4.358, 19.517], [6.035, 1.627, 21.965], [7.792, 8.29, 21.483], [2.352, 0.684, 17.932], [2.534, 6.877, 21.963], [2.533, 5.438, 23.496], [9.535, 6.879, 21.964], [2.551, 5.814, 18.326], [7.878, 9.843, 17.752], [11.178, 1.902, 17.823], [7.785, 7.095, 17.9], [2.514, 7.169, 19.858], [11.284, 9.539, 23.069], [4.378, 8.502, 19.302], [2.637, 9.634, 19.234], [11.402, 4.632, 17.778], [4.286, 5.762, 21.681], [7.787, 9.542, 23.068], [11.287, 8.291, 21.482], [11.356, 7.138, 17.86], [7.762, 3.265, 19.359], [9.575, 7.15, 19.764], [2.534, 1.63, 21.972], [9.536, 1.631, 21.97], [4.284, 9.538, 23.068], [9.54, 2.996, 23.447], [9.497, 5.721, 15.987], [6.064, 5.724, 16.061], [4.283, 4.291, 23.073], [7.788, 0.513, 21.678], [9.528, 9.676, 19.72], [6.036, 5.439, 23.499], [9.538, 8.245, 23.439], [5.966, 5.812, 18.072], [4.284, 8.29, 21.481], [5.979, 0.715, 15.589], [9.544, 4.394, 19.53], [4.8, 9.54, 17.5], [4.21, 7.029, 17.917], [7.763, 4.542, 15.506], [7.747, 2.535, 14.919], [4.383, 4.362, 15.088], [7.634, 8.092, 15.602], [0.81, 8.336, 15.612], [2.276, 1.667, 13.792], [11.222, 4.188, 15.334], [4.464, 9.16, 13.54], [3.395, 8.295, 8.769], [2.641, 0.403, 15.933], [4.372, 9.881, 15.493]]}, "run_times": ["melt and quench of 2 cells with the learned potential PET-MAD, 64 runs (158 atoms): 1,978 to 5,809 s each on 4 vCPUs (AMD EPYC, Intel Xeon).", "r²SCAN relaxation, 126 runs (158 atoms): 113 to 1,008 s each on 16 vCPUs (AMD EPYC, Intel Xeon).", "HSE06 single point, 3 runs (158 atoms): 393 to 486 s each on 16 vCPUs (AMD EPYC)."]}